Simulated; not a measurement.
{"formula": "YGaO3", "space_group": "Pnma", "property": "point defect", "of": {"defect": "O vacancy", "site": ["O", "8d", 0.197, 0.5543, 0.6952]}, "method": {"name": "HSE06 supercell at one k-point, with the atoms held where r²SCAN left them after a search in PBEsol, and corrected for its size", "program": "VASP 6.6.1, with our DFT code for the band gap and the permittivities, and pydefect 0.10.1 for the correction", "known_error": "Seven anion vacancies' levels were 0.5 eV from measured ones on average."}, "notes": ["Charges from +2 to −2 were calculated, in a supercell of 80 atoms whose images lie 10.5 Å apart. There, at one mean-value k-point, away from Γ, VASP relaxed twelve defect structures with PBEsol, and then, with r²SCAN, the best at each charge that the defect held. A relaxation stops, often at its first step in the second functional, once it is predicted to gain under 4 meV more in the first or 8 meV in the second, and that gain is counted. One that runs out of steps may have up to 50 meV left. The size correction (after Kumagai and Oba) uses a static permittivity of 17.5 to 19.9 by axis. Of two sites it is on the one that is lowest at a charge of +2, by 0.05 eV in PBEsol. Its other charges were started only there, and on another site its levels may differ.", "The remaining notes are on the crystal's structure and ground state.", "The gap in r²SCAN is typically 20 to 30% too narrow, by our tests."], "caution": "Some of these results are doubtful; see the notes after them.", "values": {"host_band_gap_eV": 5.82, "stable_charges": [2, 1, 0, -2], "transition_levels": [{"charges": "+2/+1", "above_valence_band_eV": 3.5, "below_conduction_band_eV": 2.32}, {"charges": "+1/0", "above_valence_band_eV": 3.64, "below_conduction_band_eV": 2.17}, {"charges": "0/-2", "above_valence_band_eV": 5.35, "below_conduction_band_eV": 0.47}]}, "structure": {"cell": {"a": 5.536, "b": 7.545, "c": 5.256}, "sites": [["Y", "4c", 0.0671, 0.25, 0.4821], ["Ga", "4a", 0, 0, 0], ["O", "4c", 0.4651, 0.25, 0.6057], ["O", "8d", 0.197, 0.5543, 0.6952]], "relaxed_in": "r²SCAN", "starting_structure": "a calculated one from the Materials Cloud three-dimensional crystals database, as copied in the data set Massive Atomic Diversity"}, "ground_state": {"method": "r²SCAN", "program": "our DFT code", "energy_above_hull_meV_per_atom": 31, "magnetic_order": "none"}, "notes_on_the_results": {"notes": ["VASP then ran HSE06 on five of the defect's structures and on the perfect cell, with the atoms held. Those are the states that were stable in r²SCAN or might become so, and the hybrid hasn't tested any other charge. The valence-band top is the perfect cell's highest level, moved by r²SCAN's step from its k-point to the true top, and the gap of 5.8 eV is HSE06's by our DFT code.", "As the Fermi level rises through the gap, the defect's charge goes from +2 to +1, then 0, then −2. (+2/+1) lies 3.50 eV above the valence-band top and 2.32 eV below the conduction-band bottom. (+1/0) lies 3.64 eV above the valence-band top and 2.17 eV below the conduction-band bottom. (0/−2) lies 5.35 eV above the valence-band top and 0.47 eV below the conduction-band bottom. It takes more than one electron at once (negative U), and there the charge −1 lies 0.11 eV higher.", "Counting from the valence-band top, the study from r²SCAN's energies, in the same gap, has (+2/+1) at 3.43 eV; (+1/0) at 3.63 eV; (0/−2) at 5.36 eV.", "At a charge of +2, its 2 nearest Ga (at first 1.98 to 2.01 Å away) move about 0.25 Å outwards, and its nearest Y (at first 2.28 Å away) moves about 0.15 Å outwards. At a charge of +1, with one unpaired electron and 55% of the atoms' spin on two Y, two Ga and one O, its 2 nearest Ga (at first 1.98 to 2.01 Å away) move about 0.1 Å outwards, and its nearest Y (at first 2.28 Å away) moves about 0.05 Å outwards. At a charge of 0, its 2 nearest Ga (at first 1.98 to 2.01 Å away) move about 0.15 Å inwards, and its nearest Y (at first 2.28 Å away) moves about 0.05 Å outwards. At a charge of −2, its 2 nearest Ga (at first 1.98 to 2.01 Å away) move by 0.2 to 0.4 Å inwards, and its nearest Y (at first 2.28 Å away) moves about 0.1 Å inwards.", "The charge +1 is stable by only 0.07 eV, which is within this method's error, so it may not be stable at all. HSE06 often makes so wide a gap too narrow, by a few tenths of an eV or, in the widest, by over 2 eV, so levels may lie further from one edge or both than is given, and one just inside the true gap may be missed."]}, "run_times": {"this_property": ["Our DFT code, r²SCAN single point (20 atoms, 54 k-points): 10 s on 4 vCPUs (AMD EPYC).", "Our DFT code, HSE06 single point with band energies (20 atoms, 24 k-points, bands at 2 k-points): 43 s on 16 vCPUs (AMD EPYC).", "Our DFT code, r²SCAN single point with band energies (20 atoms, 96 k-points, bands at 4 k-points): 16 s on 4 vCPUs (AMD EPYC).", "Our DFT code, r²SCAN DFPT Γ-point phonons, permittivity and Born charges with their ground state (20 atoms, 54 k-points, further k-points of its own for the field's response): 30 s on 16 vCPUs (AMD EPYC).", "pydefect, finite-size charge corrections, 18 runs: 2 to 3 s each on 4 vCPUs, summing to 42 s.", "Its runs, timed or not, include those on the perfect crystal, and the semilocal search for the defect's structures."]}}